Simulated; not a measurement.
{"formula": "HfZrN", "space_group": "P3m1", "property": "surface energy and work function", "of": {"face": "(1 0 -1 1)", "terminations": ["Zr, with N at 0.20 Å beneath it as cut", "Hf, with N at 0.24 Å beneath it as cut"]}, "method": {"name": "r²SCAN on a slab", "program": "dft", "known_error": "In our r²SCAN tests on four faces of Fe and Ni, work functions were 0.25 to 1.0 eV too low, and Fe's mean surface energy matched measurement; other magnets' are untested."}, "notes": ["The slab was started in the crystal's magnetic order, and no other was tried at the face.", "The surface stress is rough: in our test on one face of a metal, it went from 0.8 to 1.9 N/m with the mesh and the thickness.", "The slab's two sides differ, so its energy and stress are their means, and any pair of numbers is in the order of the terminations.", "The slab is bare and stoichiometric. A learned potential (PET-OMat) chose its cut and starting positions, from which r²SCAN relaxed it, with its middle held. A reconstruction may have been missed, and no other thickness was tried.", "The values leave out spin–orbit coupling."], "caution": "The crystal's structure or ground state is in some doubt; see the notes after the results.", "values": {"mean_surface_energy_J_per_m2": 1.66, "work_function_eV": [3.47, 3.66], "mean_tensile_surface_stress_averaged_over_directions_N_per_m": 2.1, "outer_atoms_move_out_from_slab_middle_A": [{"Zr": -0.09}, {"Hf": -0.17}]}, "structure": {"cell": {"a": 3.255, "c": 5.215}, "sites": [["Hf", "1a", 0, 0, 0], ["Zr", "1b", "1/3", "2/3", 0.4882], ["N", "1c", "2/3", "1/3", 0.2364]], "relaxed_in": "r²SCAN", "starting_structure": "a calculated one from the Alexandria database", "slab": {"atoms": 15, "thickness_A": 12.4, "surface_cell": {"a": 3.25, "b": 6.15, "gamma": 74.6}}}, "ground_state": {"method": "r²SCAN", "program": "dft", "energy_above_hull_meV_per_atom": 20, "magnetic_order": "ferromagnetic", "kind_of_order_is_decided_in_this_method": false}, "notes_on_the_results": {"notes": ["The cut breaks 15.5 Hf–Zr (3.16 to 3.26 Å), 10.4 Hf–Hf (3.25 Å), 10.4 Zr–Zr (3.25 Å), 5.2 Hf–N (2.25 Å) and 5.2 Zr–N (2.29 Å) bonds per nm², for the two new faces together.", "The remaining notes are on the crystal's structure and ground state.", "DFT often gives a metal weak moments that the real one lacks, so this one's may not be real."]}, "run_times": {"this_property": ["The learned potential PET-OMat, first guess at the structure, which DFT may not use (3 atoms): 7 s on 4 vCPUs (Intel Xeon).", "The learned potential PET-OMat, screening and relaxations of candidate slabs, 3 runs (at most 96 atoms): from 25 s (1 face) to 68 s (12 faces) on 16 vCPUs (AMD EPYC), summing to 2.0 min.", "r²SCAN relaxation in a fixed cell, 2 runs (spin-polarised, cell with vacuum): 84 s (9 atoms, 144 k-points, 4 steps) and 2.4 min (15 atoms, 72 k-points, 5 steps) on 4 vCPUs.", "r²SCAN relaxation in a fixed cell, 2 runs (spin-polarised, cell with vacuum, 5 steps): 46 s (12 atoms, 84 k-points) and 3.9 min (24 atoms, 48 k-points) on 16 vCPUs (AMD EPYC).", "r²SCAN single point, 8 runs (spin-polarised): from 38 s (3 atoms, 3,757 k-points) to 8.8 min (15 atoms, 153 k-points, cell with vacuum) on 4 vCPUs, summing to 29 min.", "r²SCAN single point, 4 runs (spin-polarised): from 57 s (12 atoms, 187 k-points, cell with vacuum) to 5.1 min (24 atoms, 102 k-points, cell with vacuum) on 16 vCPUs (AMD EPYC), summing to 9.4 min.", "Together these used 6.5 vCPU-hours.", "These runs were for 4 cuts of its faces together."]}}